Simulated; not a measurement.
{"series": "Responses to fields and strains: Hf0.5Zr0.5O2 with n Co on cation sites and n anion vacancies, in a cell of 32 formula units, stress-free", "what_changes": "the number n", "about": "These values are gathered from the members' own records, and the series may have further members that aren't given here. A pair of members is compared in the methods that have both. The methods disagree on it if two put it in opposite orders, each by more than any stated margin, and it's otherwise too close to tell if one is within that margin. Signs are counted likewise. A percentage is null where the mean size is within the margin. Agreement between methods doesn't show that they're right.", "quantities": [{"quantity": "the polar phase's mean static permittivity", "methods_and_checks": ["DFT, for one domain at 0 K, from structures that the learned potential PET-MAD proposed. Each functional has its own relaxations. Against measurements, the static permittivity of stress-free cells in r²SCAN+rVV10 had errors of −31 to +145% (8 values) in HfO2 and its alloys and −11 to +27% (6 values) in ZrO2 and its alloys."], "members": [{"member": "n = 0 (Hf16Zr16O64)", "r²SCAN+rVV10": 22.9, "r²SCAN": 23.6, "PBEsol": 24.2, "LDA": 22.7, "HSE06": 22.7}, {"member": "n = 1 (Zr16Hf15CoO63)", "note": "Its own record lists a doubt. In LDA the polar phase's gap is under 0.6 eV, where a functional's error in the gap can weigh heavily on the responses.", "r²SCAN+rVV10": 22.9, "r²SCAN": 23.6, "PBEsol": 24.3, "LDA": 23.0, "HSE06": 22.7}, {"member": "n = 2 (Hf15Zr15Co2O62)", "note": "Its own record lists a doubt. In PBEsol the polar phase's gap is under 0.6 eV, where a functional's error in the gap can weigh heavily on the responses.", "r²SCAN+rVV10": 23.0, "r²SCAN": 23.6, "PBEsol": 24.2, "HSE06": 22.6}, {"member": "n = 3 (Zr15Hf14Co3O61)", "r²SCAN+rVV10": 24.9, "r²SCAN": 24.9, "HSE06": 24.2}], "agreement": {"margin": 0.2, "all methods": {"on_each_member's_sign": {"agree": 4, "disagree": 0}, "on_each_pair's_order": {"agree": 3, "disagree": 0, "too_close_to_tell": 3}}, "r²SCAN against r²SCAN+rVV10": {"on_each_member's_sign": {"agree": 4, "disagree": 0}, "on_each_pair's_order": {"agree": 3, "disagree": 0, "too_close_to_tell": 3}, "mean_difference": 0.5, "mean_absolute_difference_as_percent_of_the_mean_size": 2.1, "mean_absolute_difference_in_changes_between_members_as_percent_of_their_mean_size": 36.1}, "HSE06 against r²SCAN+rVV10": {"on_each_member's_sign": {"agree": 4, "disagree": 0}, "on_each_pair's_order": {"agree": 3, "disagree": 0, "too_close_to_tell": 3}, "mean_difference": -0.375, "mean_absolute_difference_as_percent_of_the_mean_size": 1.6, "mean_absolute_difference_in_changes_between_members_as_percent_of_their_mean_size": 27.9}, "PBEsol against r²SCAN+rVV10": {"on_each_member's_sign": {"agree": 3, "disagree": 0}, "on_each_pair's_order": {"agree": 0, "disagree": 0, "too_close_to_tell": 3}, "mean_difference": 1.3, "mean_absolute_difference_as_percent_of_the_mean_size": 5.7, "mean_absolute_difference_in_changes_between_members_as_percent_of_their_mean_size": null}, "LDA against r²SCAN+rVV10": {"on_each_member's_sign": {"agree": 2, "disagree": 0}, "on_each_pair's_order": {"agree": 0, "disagree": 0, "too_close_to_tell": 1}, "mean_difference": -0.05, "mean_absolute_difference_as_percent_of_the_mean_size": 0.7, "mean_absolute_difference_in_changes_between_members_as_percent_of_their_mean_size": null}}}, {"quantity": "the polar phase's e33, in C/m²", "methods_and_checks": ["DFT, for one domain at 0 K, from structures that the learned potential PET-MAD proposed. Each functional has its own relaxations. Signs are for an axis along the polarisation, as counted from the fluorite structure. This quantity wasn't checked against measurements in HfO2 or ZrO2."], "members": [{"member": "n = 0 (Hf16Zr16O64)", "r²SCAN+rVV10": -1.52, "r²SCAN": -1.37, "PBEsol": -1.44, "LDA": -1.61, "HSE06": -1.35}, {"member": "n = 1 (Zr16Hf15CoO63)", "note": "Its own record lists a doubt. In LDA the polar phase's gap is under 0.6 eV, where a functional's error in the gap can weigh heavily on the responses.", "r²SCAN+rVV10": -1.38, "r²SCAN": -1.24, "PBEsol": -1.36, "LDA": -1.57, "HSE06": -1.2}, {"member": "n = 2 (Hf15Zr15Co2O62)", "note": "Its own record lists a doubt. In PBEsol the polar phase's gap is under 0.6 eV, where a functional's error in the gap can weigh heavily on the responses.", "r²SCAN": -0.79, "HSE06": -0.75}, {"member": "n = 3 (Zr15Hf14Co3O61)", "r²SCAN": -0.84, "HSE06": -0.68}]}, {"quantity": "the polar phase's d33 with its plane clamped, in pm/V", "methods_and_checks": ["DFT, for one domain at 0 K, from structures that the learned potential PET-MAD proposed. Each functional has its own relaxations. Signs are for an axis along the polarisation, as counted from the fluorite structure. This quantity wasn't checked against measurements in HfO2 or ZrO2."], "members": [{"member": "n = 0 (Hf16Zr16O64)", "r²SCAN+rVV10": -3.88, "r²SCAN": -3.48, "PBEsol": -3.82, "LDA": -4.16, "HSE06": -3.32}, {"member": "n = 1 (Zr16Hf15CoO63)", "note": "Its own record lists a doubt. In LDA the polar phase's gap is under 0.6 eV, where a functional's error in the gap can weigh heavily on the responses.", "r²SCAN+rVV10": -3.6, "r²SCAN": -3.23, "PBEsol": -3.72, "LDA": -4.14, "HSE06": -3.05}, {"member": "n = 2 (Hf15Zr15Co2O62)", "note": "Its own record lists a doubt. In PBEsol the polar phase's gap is under 0.6 eV, where a functional's error in the gap can weigh heavily on the responses.", "r²SCAN": -2.03, "PBEsol": -2.44, "HSE06": -1.88}, {"member": "n = 3 (Zr15Hf14Co3O61)", "r²SCAN": -2.06, "HSE06": -1.51}]}, {"quantity": "the tetragonal phase's mean static permittivity", "methods_and_checks": ["DFT, for one domain at 0 K, from structures that the learned potential PET-MAD proposed. Each functional has its own relaxations. Against measurements, the static permittivity of stress-free cells in r²SCAN+rVV10 had errors of −31 to +145% (8 values) in HfO2 and its alloys and −11 to +27% (6 values) in ZrO2 and its alloys."], "members": [{"member": "n = 0 (Hf16Zr16O64)", "r²SCAN+rVV10": 60.2, "r²SCAN": 77.3, "PBEsol": 63.4, "LDA": 46.2, "HSE06": 62.9}, {"member": "n = 1 (Zr16Hf15CoO63)", "note": "Its own record lists a doubt. In r²SCAN+rVV10 the tetragonal cell would deform if it were wholly free, so its permittivity is only that of a held cell. The other methods weren't tested for that.", "PBEsol": 68.0, "LDA": 44.8, "HSE06": 65.1}, {"member": "n = 2 (Hf15Zr15Co2O62)", "note": "In r²SCAN and HSE06 the tetragonal cell has distorted with the cell's own period, and only 71 to 76% of the Hf and Zr that could have eight bonds keep them. That can halve its permittivity. In LDA the tetragonal phase's gap is under 0.6 eV, where a functional's error in the gap can weigh heavily on the responses.", "r²SCAN+rVV10": 39.3, "r²SCAN": 43.6, "PBEsol": 43.4, "LDA": 36.9, "HSE06": 41.8}, {"member": "n = 3 (Zr15Hf14Co3O61)", "note": "In every method the tetragonal cell has distorted with the cell's own period, and only 50 to 72% of the Hf and Zr that could have eight bonds keep them. That can halve its permittivity. In PBEsol the tetragonal phase's gap is under 0.6 eV, where a functional's error in the gap can weigh heavily on the responses.", "r²SCAN+rVV10": 31.1, "r²SCAN": 30.8, "PBEsol": 30.5, "HSE06": 29.9}]}, {"quantity": "the monoclinic phase's mean static permittivity", "methods_and_checks": ["DFT, for one domain at 0 K, from structures that the learned potential PET-MAD proposed. Each functional has its own relaxations. Against measurements, the static permittivity of stress-free cells in r²SCAN+rVV10 had errors of −31 to +145% (8 values) in HfO2 and its alloys and −11 to +27% (6 values) in ZrO2 and its alloys."], "members": [{"member": "n = 0 (Hf16Zr16O64)", "r²SCAN+rVV10": 18.5, "r²SCAN": 18.8, "PBEsol": 19.4, "LDA": 18.5, "HSE06": 18.1}, {"member": "n = 1 (Zr16Hf15CoO63)", "note": "Its own record lists a doubt. In LDA the monoclinic phase's gap is under 0.6 eV, where a functional's error in the gap can weigh heavily on the responses.", "r²SCAN+rVV10": 18.2, "r²SCAN": 18.6, "PBEsol": 19.2, "LDA": 18.3, "HSE06": 17.9}, {"member": "n = 2 (Hf15Zr15Co2O62)", "note": "Its own record lists a doubt. In LDA the monoclinic phase's gap is under 0.6 eV, where a functional's error in the gap can weigh heavily on the responses.", "r²SCAN+rVV10": 17.9, "r²SCAN": 18.3, "PBEsol": 19.0, "LDA": 18.1, "HSE06": 17.6}, {"member": "n = 3 (Zr15Hf14Co3O61)", "note": "Its own record lists a doubt. In LDA the monoclinic phase's gap is under 0.6 eV, where a functional's error in the gap can weigh heavily on the responses.", "r²SCAN+rVV10": 17.6, "r²SCAN": 18.0, "PBEsol": 18.6, "LDA": 17.9, "HSE06": 17.3}], "agreement": {"margin": 0.2, "all methods": {"on_each_member's_sign": {"agree": 4, "disagree": 0}, "on_each_pair's_order": {"agree": 3, "disagree": 0, "too_close_to_tell": 3}}, "r²SCAN against r²SCAN+rVV10": {"on_each_member's_sign": {"agree": 4, "disagree": 0}, "on_each_pair's_order": {"agree": 5, "disagree": 0, "too_close_to_tell": 1}, "mean_difference": 0.375, "mean_absolute_difference_as_percent_of_the_mean_size": 2.1, "mean_absolute_difference_in_changes_between_members_as_percent_of_their_mean_size": 10.0}, "PBEsol against r²SCAN+rVV10": {"on_each_member's_sign": {"agree": 4, "disagree": 0}, "on_each_pair's_order": {"agree": 4, "disagree": 0, "too_close_to_tell": 2}, "mean_difference": 1.0, "mean_absolute_difference_as_percent_of_the_mean_size": 5.5, "mean_absolute_difference_in_changes_between_members_as_percent_of_their_mean_size": 20.0}, "LDA against r²SCAN+rVV10": {"on_each_member's_sign": {"agree": 4, "disagree": 0}, "on_each_pair's_order": {"agree": 3, "disagree": 0, "too_close_to_tell": 3}, "mean_difference": 0.15, "mean_absolute_difference_as_percent_of_the_mean_size": 0.8, "mean_absolute_difference_in_changes_between_members_as_percent_of_their_mean_size": 33.3}, "HSE06 against r²SCAN+rVV10": {"on_each_member's_sign": {"agree": 4, "disagree": 0}, "on_each_pair's_order": {"agree": 5, "disagree": 0, "too_close_to_tell": 1}, "mean_difference": -0.325, "mean_absolute_difference_as_percent_of_the_mean_size": 1.8, "mean_absolute_difference_in_changes_between_members_as_percent_of_their_mean_size": 10.0}}}]}